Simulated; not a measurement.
{"formula": "Ba2PtZrO6", "space_group": "Fm-3m", "property": "point defect", "of": {"defect": "Ba on Pt's site"}, "method": {"name": "r²SCAN supercell at one k-point, searched from several starting structures in PBEsol, relaxed in VASP, given its energies by single points in our DFT code, corrected for its size, and set against HSE06's band edges", "program": "VASP 6.6.1 for the supercells' structures, with our DFT code for their energies, our DFT code for the band edges and the permittivity, and pydefect 0.10.1 for the correction", "known_error": "This sort of defect wasn't checked systematically, but donors' levels deeper than 0.1 eV were 0.4 eV from measured ones on average, and anion vacancies' 0.6 eV, and localised holes were up to 0.8 eV too deep; formation energies were 0.5 eV off for Schottky and Frenkel pairs, nearly all in halides, and a like calculation of neutral oxygen vacancies was 0.8 eV off. All those tests but the oxygen vacancies' had VASP's energies for the supercells, and not our DFT code's. The cells weren't relaxed again in our DFT code, which would usually change the energies only slightly. A capture's relaxation and emission peak are more sensitive to that."}, "notes": ["Charges from 0 to −2 were calculated, in a supercell of 60 atoms whose images lie 10.1 Å apart. There, at one mean-value k-point, away from Γ, VASP relaxed ten defect structures with PBEsol, and then, with r²SCAN, the best at each charge that the defect held. A relaxation stops, often at its first step in the second functional, once it is predicted to gain under 4 meV more in the first or 8 meV in the second, and that gain is counted. One that runs out of steps may have up to 50 meV left. The size correction (after Kumagai and Oba) uses a static permittivity of 19.7.", "Only the nearest neighbours are listed, so longer bonds may be left out. In such a compound of Pt, HSE06's gap may be too wide as well as too narrow, and the levels' depths err with it. The edges' error also passes into the formation energies of charged states, and of those with a shallow or localised carrier.", "The remaining notes are on the crystal's structure and ground state.", "In our tests on compounds of Rh, Ir, Pd, Pt or Au with oxygen or a halogen, the gap in r²SCAN was typically 30 to 50% narrower than HSE06's, which may itself be too wide.", "With spin–orbit coupling a gap in r²SCAN is usually too narrow, so it needn't be nearer the real one than the gap without."], "caution": "Some of these results are doubtful; see the notes after them.", "structure": {"cell": {"a": 8.211}, "sites": [["Ba", "8c", 0.25, 0.25, 0.25], ["Pt", "4a", 0, 0, 0], ["Zr", "4b", 0.5, 0.5, 0.5], ["O", "24e", 0.2464, 0, 0]], "relaxed_in": "r²SCAN", "starting_structure": "a calculated one from the Alexandria database"}, "values": {"host_band_gap_eV": 3.31, "stable_charges": [0, -1, -2], "further_charges_may_be_stable": true, "transition_levels": [{"charges": "0/-1", "above_valence_band_eV": null, "below_conduction_band_eV": null}, {"charges": "-1/-2", "above_valence_band_eV": 0.88, "below_conduction_band_eV": 2.43, "kind": "hole localised at the defect"}], "formation_energy_with_fermi_level_at_valence_band_top_eV": {"0": null, "-1": 6.9, "-2": 7.79}, "formation_energy_with_fermi_level_in_mid_gap_eV": 4.47, "growth_for_these_energies": {"favours_the_defect": "most", "chemical_potentials_from_elements_at_0_K_eV": {"Ba": -4.62, "Pt": -0.96}, "in_equilibrium_with": ["O₂ gas at 1000 K and 1 bar", "solid BaZrO₃ from the Materials Project", "solid Ba₅Pt₂O₉ from the Materials Project"]}, "opposite_growth": {"chemical_potentials_from_elements_at_0_K_eV": {"Ba": -5.58, "Pt": 0.0}, "in_equilibrium_with": ["O₂ gas at 1000 K and 1 bar", "elemental Pt", "solid BaZrO₃ from the Materials Project"], "adds_to_formation_energy_eV": 1.92}, "unpaired_electrons": {"-1": 1, "-2": 0}, "capture_of_a_carrier": {"charge_before": -1, "captures": "electron", "zero_phonon_line_eV": 2.43, "relaxation_energy_eV": 1.2, "mean_phonon_energy_meV": 57, "huang_rhys_factor": null, "classical_barrier_to_nonradiative_capture_eV": 0.32, "emission_peak_if_radiative_eV": 1.23, "emission_width_at_300_K_eV": 0.69}}, "ground_state": {"method": "r²SCAN", "program": "our DFT code", "energy_above_hull_meV_per_atom": 0, "magnetic_order": "none"}, "notes_on_the_results": {"notes": ["Aligned by the mean electrostatic potential, HSE06's valence-band top lies 0.90 eV below r²SCAN's, and its conduction-band bottom 0.47 eV above r²SCAN's, whose gap is 1.95 eV with the supercell's settings. These values leave out spin–orbit coupling, which narrows the ground state's gap by 0.12 eV. Unless it is said below, a deep level stays put while those edges move, so its depth changes by that edge's shift.", "The formation energies and levels are from single points in our DFT code with r²SCAN, at the same k-point, on the structures that VASP relaxed: the perfect cell's and the defect's at charges of 0 and −2, and also as the trapped hole distorts it. The elements' energies are our DFT code's too, as the chemical potentials are. The structures, the spins, the orbitals that decide which states count, the band masses and the relaxation that follows a capture are VASP's. So are r²SCAN's own gap and band edges above, and the energy by which the perfect crystal traps a carrier, which therefore compares only roughly with the energies here.", "The level (0/−1) isn't given: a further hole may well be held like the one before it, but this method can't show how deeply. At the level (−1/−2) the hole is localised on a pair of O that were 2.91 Å apart. Its energy is taken from the orbital that it empties, in the distorted cell with that orbital filled, since r²SCAN would spread it out, and moves with the valence-band top from r²SCAN to HSE06. It isn't known whether the defect can turn positive.", "At a charge of −2, it has 6 O at 2.32 to 2.51 Å, where Pt had 6 O at 2.02 Å, and lies 0.3 Å off the site, and one O atom has moved 1.0 Å away from the defect's site. At a charge of −1 the defect has the localised hole. It is shared by two O, which close from 2.91 to 2.18 Å and hold 44% and 27% of its orbital.", "At a charge of −1 the defect can capture an electron from the conduction-band bottom, which frees 2.43 eV. The atoms then move, and give 1.20 eV to phonons, so the emission peaks at 1.23 eV. Of that relaxation, 0.39 eV is the correction for the cell's size, mostly for the ions' polarisation beyond it. The motion and its forces are only those within the cell. By the forces that set off that motion, the phonons' mean energy is 57 meV, and so the Huang–Rhys factor is 21. That makes the band 0.62 eV wide at half its height in the cold, and 0.69 eV at 300 K. The two states' parabolas cross 0.32 eV up, which is the classical barrier to capture without light. Any error in HSE06's gap passes into these energies. Stiff modes rule the phonons' mean energy, and far softer ones may rule the atoms' motion, so that Huang–Rhys factor can't be trusted. The electron is taken from its band's edge, though by this method it first traps itself in this crystal, by 0.40 eV, which would lower the zero-phonon line by as much. In our tests in GaN, this method's emission peaks were 0.15 to 0.9 eV too low.", "These further numbers aren't settled. By r²SCAN's own states, at 0 and −2, without the trapped one, (0/−2) lies 0.00 eV above the valence-band top.", "By this method a hole also traps itself in the perfect crystal, by perhaps 0.27 eV, so no more than the rest of its depth binds it to the defect.", "These numbers aren't settled, and are only for information. With the Fermi level at the valence-band top, the formation energy came out at 6.82 eV or less at a charge of 0. A bound isn't a run's energy, but that of the next charge with a weakly bound carrier added.", "O₂ is taken as no richer than at 1000 K and 1 bar, and all else is at 0 K. The supercell's shape and volume were held, and the strain around this Ba reaches its images, so the formation energies may be too high or too low."]}, "run_times": {"this_property": ["Our DFT code, HSE06 single point (10 atoms, 4×4×4 k-mesh): 10 s on 16 vCPUs (AMD EPYC).", "Our DFT code, r²SCAN single point with band energies (10 atoms, 5×5×5 k-mesh, bands at 4 k-points): 10 s on 4 vCPUs (Intel Xeon).", "Our DFT code, r²SCAN DFPT Γ-point phonons, permittivity and Born charges with their ground state (10 atoms, 5×5×5 k-mesh, further k-points of its own for the field's response): 25 s on 16 vCPUs (AMD EPYC).", "pydefect, finite-size charge corrections, 23 runs: 2 to 4 s each on 4 vCPUs, summing to 63 s.", "Our DFT code, r²SCAN single point, 4 runs (60 atoms, 1 k-point): from 13 s to 2.5 min on 4 vCPUs (Intel Xeon), summing to 3.8 min.", "Our DFT code, r²SCAN single point with band energies (10 atoms, 5×5×5 k-mesh, bands at 16 k-points): 15 s on 4 vCPUs (Intel Xeon).", "Its runs, timed or not, include those on the perfect crystal, and any on an element, but not those behind its hull of competing phases."]}}